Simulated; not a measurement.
{"material": "amorphous SiO₂/largely crystalline HfO₂ with an oxide layer of 75% W and 25% Pb", "family": "dipole layers between amorphous silica and largely crystalline hafnia", "design": {"dopant": "Pb", "codopant": "W", "share": 75}, "added_cations_1e14_per_cm2": {"Pb": 1.81, "W": 5.44}, "method": "Learned potentials made this structure. NEP89 quenched the two films, and PET-MAD relaxed them, and then, with every mass set to 25 u, melted the middle of the stack at 5000 K, held it at 3200 K for 4.5 ps, cooled it to 1400 K in 9 ps and then to 100 K, and relaxed it. r²SCAN at 500 eV (PAW, Γ point, dipole correction) then relaxed it for up to 12 steps, towards 0.12 eV/Å. Atoms tagged 0 stayed where the potentials put them, and those tagged 2 moved as one body. The undoped stacks' and crystalline oxides' values were calculated beforehand in the DFT code, with the same PAW files. A threshold shift is the vacuum step of a blank, which is the same stack with a layer of HfO₂, less this stack's.", "check_against_measurements": "This method missed its check: for six elements, differences between mean shifts were 0.32 V off, where 0.25 was allowed and predicting no change gives 0.44. That supports a large change's direction, and not its size. The other quantities are unchecked. No measured shift was compared for Pb. No measured shift was compared for W.", "limits": "There is no silicon channel, gate metal or fixed charge, and the layer was put at the interface by hand. The potentials have no explicit long-range electrostatics. PET-MAD's energies favour large dipoles more than r²SCAN's do, so it probably exaggerates differences between layers. The slab's free faces can set its gap. The melt's height is fixed by an assumed volume for each oxide, which the added thickness mostly repeats.", "note": "This is one small glass. Its step scatters from glass to glass by 0.6 to 1.2 V, depending on the layer, so only the mean of many is a prediction. A state's shares are as the DFT code divides it among the atoms, and another division would give other shares.", "zero_of_the_shifts": "The blank only adds HfO₂ to HfO₂, which should shift nothing, yet its vacuum step lies 0.26 ± 0.05 V from that of the stack with no layer, for an unknown cause. So the zero of these shifts is unsure by about that much, and those from the blank were mostly more negative than the measured ones.", "threshold_shift_of_all_cells_V": {"mean": -0.523, "standard_error": 0.065, "cells": 128, "mean_from_the_stack_with_no_layer": -0.258}, "r2SCAN": {"vacuum_step_hafnia_less_silica_eV": -1.019, "slab_gap_eV": 2.972, "highest_filled_state_shares": {"O": 0.95, "Si": 0.01, "Hf": 0.04, "W": 0.0, "Pb": 0.0}, "lowest_empty_state_shares": {"O": 0.4, "Si": 0.0, "Hf": 0.09, "W": 0.52, "Pb": 0.0}, "threshold_shift_V": -0.474, "largest_force_left_eV_per_angstrom": 0.106, "dopants": {"Pb": {"effective_coordination_number": 2.9, "oxygen_bond_angstrom": 2.277, "share_of_its_oxygens_on_Si": 0.33, "share_of_its_oxygens_on_Hf": 0.17}, "W": {"effective_coordination_number": 4.49, "oxygen_bond_angstrom": 1.827, "share_of_its_oxygens_on_Si": 0.21, "share_of_its_oxygens_on_Hf": 0.61}}, "Si_O_Si_bridges": 42, "oxygens_on_one_Si": 12, "O_O_bonds": 0}, "HSE06_on_that_structure": {"vacuum_step_hafnia_less_silica_eV": -1.147, "slab_gap_eV": 4.019}, "structure_from_the_learned_potentials": {"cell_angstrom": [10.5, 10.5, 31.0], "elements": "O Si Si O O Si Si O O Si O O Si O O O O O Si O O O O O O O O O Si O O Si O O O Si Si O O O Si O O O Si O O Si O O Si Si Si O Si O O O O Si O O Si Si Si O Si Si O O O O Hf Hf O Hf Hf O O O Hf Hf O O O O O O O O O O Hf O O O Hf Hf Hf O O O O O O Hf O Hf O O O O O O O O O Hf Hf Hf O O O Hf O O O Hf O O Hf Hf Hf O O Hf O O Hf O O Hf O Hf O O W O W O O O O O W W O O W O O Pb W O O O O O O Pb O O", "tags": "1000101111101001001100001010101011101111000010000101110001101010001001101211121122121222121222211212211122211212112222212111111212112122221111221111111111111111111111111111", "positions_angstrom": [[10.253, 0.176, 10.094], [2.773, 7.508, 6.339], [5.548, 6.995, 7.143], [3.584, 1.217, 8.084], [1.356, 3.8, 10.34], [3.217, 6.475, 8.849], [0.18, 4.837, 10.702], [4.267, 2.22, 13.951], [4.592, 10.156, 10.136], [6.004, 10.318, 10.962], [8.41, 2.47, 9.399], [2.497, 7.604, 7.938], [2.694, 3.241, 11.052], [8.548, 8.969, 6.181], [0.393, 4.509, 6.917], [1.866, 8.361, 12.444], [6.854, 7.806, 7.655], [10.115, 5.268, 9.28], [4.012, 1.086, 9.614], [5.936, 0.835, 12.206], [9.142, 8.653, 8.751], [6.147, 5.694, 6.381], [2.276, 0.732, 5.951], [8.913, 0.657, 7.718], [2.919, 6.824, 10.405], [10.33, 0.14, 5.574], [0.681, 0.323, 12.593], [8.212, 4.478, 7.625], [1.396, 9.573, 13.473], [4.796, 1.503, 5.801], [9.392, 4.128, 11.407], [2.027, 4.667, 6.871], [6.956, 2.518, 13.981], [0.286, 9.03, 14.49], [5.337, 1.975, 9.882], [0.05, 9.358, 9.172], [5.5, 3.568, 9.872], [7.749, 4.682, 16.253], [9.008, 9.572, 12.076], [2.86, 1.692, 10.563], [6.69, 4.342, 7.082], [7.545, 0.778, 5.458], [4.416, 7.71, 6.187], [2.776, 3.269, 6.461], [9.88, 0.418, 11.646], [5.593, 3.934, 8.224], [2.401, 5.958, 5.903], [9.656, 5.201, 7.733], [9.346, 6.672, 7.122], [8.891, 1.71, 11.807], [8.824, 0.057, 6.186], [5.739, 1.555, 13.676], [1.598, 7.415, 11.173], [0.821, 8.3, 10.075], [1.202, 10.078, 6.279], [2.55, 5.073, 8.359], [4.798, 6.534, 8.503], [0.689, 6.109, 11.56], [4.09, 4.057, 10.574], [6.364, 1.635, 6.214], [6.834, 3.755, 10.864], [6.475, 1.238, 7.797], [8.334, 3.005, 10.922], [3.366, 1.736, 6.568], [7.773, 1.135, 8.78], [0.888, 9.844, 7.869], [0.721, 4.467, 16.979], [8.456, 7.984, 7.447], [6.737, 3.186, 5.97], [3.237, 5.575, 13.807], [7.278, 0.126, 9.973], [1.851, 8.677, 5.685], [4.023, 3.329, 17.776], [4.607, 2.141, 25.117], [1.256, 10.224, 19.95], [8.006, 5.242, 21.083], [0.586, 3.195, 21.399], [2.856, 0.992, 25.541], [0.65, 6.096, 17.388], [6.01, 3.93, 17.974], [2.854, 10.058, 24.013], [6.359, 10.056, 24.012], [4.073, 9.844, 19.638], [4.606, 3.394, 23.535], [4.636, 1.727, 16.729], [6.359, 8.684, 25.482], [9.857, 8.683, 25.493], [8.118, 8.646, 23.53], [6.3, 9.675, 21.945], [2.854, 6.245, 25.542], [3.356, 6.717, 18.562], [4.607, 0.669, 23.726], [9.854, 4.803, 24.018], [8.106, 5.921, 23.722], [6.358, 0.992, 25.54], [2.914, 9.888, 21.854], [7.429, 7.734, 18.78], [4.606, 7.391, 25.114], [4.378, 8.247, 17.896], [1.098, 8.645, 23.53], [8.109, 3.396, 23.533], [9.792, 4.736, 21.906], [6.228, 4.706, 21.847], [9.681, 1.921, 20.885], [1.106, 0.672, 23.724], [2.853, 4.804, 24.02], [4.605, 5.918, 23.727], [7.819, 1.631, 19.991], [2.334, 1.795, 15.546], [6.358, 3.433, 25.488], [2.981, 4.662, 21.925], [8.108, 0.672, 23.721], [3.008, 7.378, 21.379], [2.972, 1.656, 18.67], [1.105, 3.394, 23.538], [2.852, 8.684, 25.481], [6.356, 6.243, 25.54], [8.108, 2.139, 25.115], [6.356, 4.805, 24.017], [4.687, 3.401, 21.407], [4.607, 8.644, 23.53], [5.526, 7.823, 19.73], [5.946, 2.018, 20.723], [8.188, 9.048, 21.373], [9.831, 3.91, 17.598], [10.019, 9.591, 21.928], [1.111, 4.341, 19.976], [8.108, 7.391, 25.113], [8.978, 7.765, 17.206], [9.852, 3.431, 25.491], [1.275, 8.633, 21.38], [2.595, 5.677, 20.116], [1.103, 7.392, 25.114], [9.338, 8.28, 19.581], [9.853, 6.24, 25.542], [9.857, 10.053, 24.015], [9.856, 0.988, 25.542], [1.104, 5.92, 23.726], [4.636, 8.648, 21.324], [0.97, 7.178, 19.953], [7.897, 5.783, 18.886], [2.58, 3.497, 14.486], [2.856, 3.434, 25.493], [1.105, 2.138, 25.12], [7.674, 10.117, 19.756], [7.676, 8.553, 14.374], [4.516, 5.875, 14.976], [6.297, 8.822, 11.621], [0.032, 7.602, 18.239], [8.288, 6.768, 12.277], [4.146, 7.284, 15.969], [7.901, 2.111, 18.027], [6.066, 5.949, 14.139], [2.162, 4.005, 17.567], [7.785, 8.363, 12.639], [3.788, 0.604, 15.511], [2.754, 10.133, 14.17], [4.197, 4.305, 15.865], [7.836, 3.979, 17.885], [0.912, 8.916, 17.59], [8.03, 3.681, 19.911], [9.218, 9.691, 15.822], [2.783, 0.623, 20.07], [4.03, 4.154, 19.67], [5.465, 0.246, 14.692], [2.698, 2.007, 21.282], [6.248, 8.213, 17.315], [0.918, 4.269, 15.365], [2.268, 3.322, 12.59], [8.007, 4.49, 14.035], [7.624, 7.211, 21.042], [3.602, 9.816, 16.755]]}, "structure_after_r2SCAN": {"cell_angstrom": [10.5, 10.5, 31.0], "elements": "O Si Si O O Si Si O O Si O O Si O O O O O Si O O O O O O O O O Si O O Si O O O Si Si O O O Si O O O Si O O Si O O Si Si Si O Si O O O O Si O O Si Si Si O Si Si O O O O Hf Hf O Hf Hf O O O Hf Hf O O O O O O O O O O Hf O O O Hf Hf Hf O O O O O O Hf O Hf O O O O O O O O O Hf Hf Hf O O O Hf O O O Hf O O Hf Hf Hf O O Hf O O Hf O O Hf O Hf O O W O W O O O O O W W O O W O O Pb W O O O O O O Pb O O", "tags": "1000101111101001001100001010101011101111000010000101110001101010001001101211121122121222121222211212211122211212112222212111111212112122221111221111111111111111111111111111", "positions_angstrom": [[10.289, 0.175, 10.1], [2.773, 7.508, 6.339], [5.548, 6.995, 7.143], [3.584, 1.217, 8.084], [1.386, 3.807, 10.365], [3.217, 6.475, 8.849], [0.194, 4.833, 10.697], [4.38, 2.157, 13.926], [4.609, 10.147, 10.122], [6.029, 10.275, 10.936], [8.424, 2.457, 9.401], [2.497, 7.604, 7.938], [2.721, 3.231, 11.072], [8.548, 8.969, 6.181], [0.393, 4.509, 6.917], [1.872, 8.349, 12.444], [6.854, 7.806, 7.655], [10.115, 5.268, 9.28], [4.028, 1.082, 9.611], [6.004, 0.815, 12.16], [9.142, 8.653, 8.751], [6.147, 5.694, 6.381], [2.276, 0.732, 5.951], [8.913, 0.657, 7.718], [2.923, 6.822, 10.404], [10.33, 0.14, 5.574], [0.708, 0.296, 12.622], [8.212, 4.478, 7.625], [1.434, 9.546, 13.499], [4.796, 1.503, 5.801], [9.42, 4.097, 11.397], [2.027, 4.667, 6.871], [7.059, 2.437, 13.974], [0.335, 9.011, 14.529], [5.352, 1.971, 9.871], [0.05, 9.358, 9.172], [5.515, 3.561, 9.878], [8.135, 4.521, 16.254], [9.049, 9.532, 12.056], [2.882, 1.688, 10.565], [6.69, 4.342, 7.082], [7.545, 0.778, 5.458], [4.416, 7.71, 6.187], [2.776, 3.269, 6.461], [9.92, 0.39, 11.658], [5.593, 3.934, 8.224], [2.401, 5.958, 5.903], [9.656, 5.201, 7.733], [9.346, 6.672, 7.122], [8.924, 1.68, 11.802], [8.824, 0.057, 6.186], [5.837, 1.484, 13.651], [1.6, 7.412, 11.17], [0.819, 8.29, 10.069], [1.202, 10.078, 6.279], [2.55, 5.073, 8.359], [4.798, 6.534, 8.503], [0.693, 6.107, 11.557], [4.113, 4.048, 10.59], [6.364, 1.635, 6.214], [6.854, 3.73, 10.868], [6.475, 1.238, 7.797], [8.352, 2.977, 10.927], [3.366, 1.736, 6.568], [7.773, 1.135, 8.78], [0.888, 9.844, 7.869], [0.993, 4.344, 17.036], [8.456, 7.984, 7.447], [6.737, 3.186, 5.97], [3.404, 5.492, 13.802], [7.293, 0.094, 9.945], [1.851, 8.677, 5.685], [4.313, 3.216, 17.775], [4.949, 1.935, 25.139], [1.591, 10.092, 19.974], [8.326, 5.069, 21.104], [0.934, 3.05, 21.404], [3.198, 0.786, 25.563], [0.922, 5.976, 17.408], [6.311, 3.809, 17.92], [3.196, 9.852, 24.035], [6.702, 9.851, 24.034], [4.414, 9.691, 19.635], [4.949, 3.188, 23.557], [4.85, 1.625, 16.675], [6.701, 8.478, 25.504], [10.199, 8.477, 25.515], [8.46, 8.44, 23.552], [6.635, 9.494, 21.966], [3.197, 6.039, 25.564], [3.687, 6.591, 18.564], [4.949, 0.463, 23.748], [10.196, 4.597, 24.04], [8.448, 5.716, 23.744], [6.7, 0.786, 25.562], [3.266, 9.725, 21.864], [7.715, 7.582, 18.798], [4.948, 7.185, 25.136], [4.669, 8.142, 17.902], [1.441, 8.439, 23.552], [8.451, 3.19, 23.555], [10.113, 4.548, 21.923], [6.561, 4.52, 21.875], [10.031, 1.786, 20.855], [1.448, 0.466, 23.746], [3.195, 4.599, 24.042], [4.947, 5.713, 23.749], [8.152, 1.469, 19.984], [2.512, 1.715, 15.595], [6.7, 3.227, 25.51], [3.314, 4.491, 21.94], [8.451, 0.466, 23.744], [3.344, 7.221, 21.393], [3.289, 1.527, 18.702], [1.448, 3.188, 23.56], [3.194, 8.478, 25.504], [6.699, 6.038, 25.562], [8.451, 1.933, 25.137], [6.699, 4.6, 24.039], [5.017, 3.228, 21.42], [4.95, 8.438, 23.552], [5.835, 7.662, 19.736], [6.258, 1.845, 20.712], [8.522, 8.864, 21.391], [10.14, 3.757, 17.705], [10.357, 9.401, 21.947], [1.448, 4.219, 19.998], [8.45, 7.185, 25.135], [9.27, 7.683, 17.234], [10.194, 3.225, 25.513], [1.615, 8.486, 21.399], [2.945, 5.534, 20.133], [1.445, 7.186, 25.136], [9.632, 8.097, 19.621], [10.196, 6.034, 25.564], [10.199, 9.847, 24.037], [10.198, 0.782, 25.565], [1.446, 5.714, 23.748], [4.977, 8.485, 21.342], [1.3, 7.061, 19.956], [8.206, 5.628, 18.89], [2.747, 3.411, 14.5], [3.198, 3.228, 25.515], [1.448, 1.932, 25.142], [7.999, 9.959, 19.781], [7.733, 8.459, 14.321], [4.695, 5.783, 14.965], [6.317, 8.785, 11.607], [0.337, 7.491, 18.261], [8.326, 6.718, 12.186], [4.391, 7.195, 15.974], [8.198, 1.959, 18.025], [6.258, 5.815, 14.148], [2.456, 3.903, 17.581], [7.826, 8.304, 12.586], [3.932, 0.495, 15.508], [2.814, 10.07, 14.187], [4.425, 4.22, 15.86], [8.142, 3.833, 17.898], [1.235, 8.799, 17.635], [8.287, 3.521, 19.925], [9.22, 9.576, 15.85], [3.128, 0.468, 20.085], [4.374, 4.014, 19.68], [5.572, 0.142, 14.618], [3.078, 1.836, 21.316], [6.542, 8.113, 17.327], [1.116, 4.164, 15.419], [2.323, 3.276, 12.616], [8.179, 4.374, 14.04], [7.926, 7.033, 21.073], [3.825, 9.705, 16.754]]}, "run_times": ["melt and quench of 2 cells with the learned potential PET-MAD, 64 runs (172 atoms): 2,232 to 5,396 s each on 4 vCPUs (AMD EPYC, Intel Xeon).", "r²SCAN relaxation, 128 runs (172 atoms): 120 to 1,000 s each on 16 vCPUs (AMD EPYC, Intel Xeon).", "HSE06 single point, 4 runs (172 atoms): 479 to 562 s each on 16 vCPUs (AMD EPYC)."]}